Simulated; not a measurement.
{"formula": "Mn3Sn", "space_group": "P6_3/mmc", "property": "barrier to an atom's migration", "of": {"atom": "Mn", "mechanism": "vacancy", "path": "the easiest that leads in all three directions"}, "method": {"name": "r²SCAN in a supercell, on paths from nudged elastic bands in the learned potential PET-OMat", "program": "The DFT code, with UPET 0.3.1 and ASE 3.30 for the paths", "known_error": "For vacancies in eight pure metals in our tests, plain r²SCAN missed measured barriers by 0.12 eV on average."}, "notes": ["The barrier is the least energy, above the lowest form of one isolated vacancy, at which the hops that were found join into one network in three directions. The energy to make the vacancy, its binding to other defects, and zero-point motion are left out.", "The supercell has 64 atoms and repeats every 9.2 Å, with the crystal's lattice held. The vacancy is neutral, since the crystal is a metal.", "Only hops between Mn's own sites were tried, though in an alloy a path through another element's may be lower.", "Fixed settings of the search for hops, unless a run says otherwise: BFGS relaxes the defect's forms to 0.015 eV/Å or for 150 steps, whichever comes first. A band starts with 5 to 9 images between its ends, and has springs of 1 eV/Å² and the improved tangent. FIRE moves it to 0.3 eV/Å or for 25 steps, and then, with its top image climbing and looser limits for the others, to 0.04 eV/Å or for 80 steps. A band that passes a resting place is split there. A top image that hasn't settled is then moved on its own, by BFGS. A hop is given up if its ends relax to other places, if over 0.12 eV/Å is left on its top image, or if an atom jumps over 2.2 Å between images. In a larger cell BFGS relaxes each form and saddle to 0.01 eV/Å or for 110 steps, with a saddle kept from moving along its band. Any band still running 120 minutes into the search is stopped, and so is any relaxation at 180 minutes.", "Fixed settings of DFT's correction of a hop: it takes up to 10 quasi-Newton steps, which start from the potential's force constants and move no atom over 0.2 Å. They end once the next is predicted to change the energy by under 0.02 eV, or 0.06 after the last that is allowed, and that change is added. A saddle whose first forces reach 0.15 eV/Å (rms) is also tested by a step off it.", "The values leave out spin–orbit coupling.", "The remaining notes are on the crystal's structure and ground state.", "A real form can lie above another if it is made at high pressure or temperature. DFT can also misrank two forms, as r²SCAN puts rutile above anatase, and hcp Co above bcc.", "r²SCAN can give a metal moments that are too large, or that the real one lacks, and can choose the wrong order.", "r²SCAN's large moments on Mn made several metals' volumes over 5% too large in our tests."], "caution": "Some of these results are doubtful; see the notes after them.", "values": {"barrier_in_all_three_directions_eV": 1.05, "hops_calculated_in_DFT": [{"between": "the plain vacancy and the plain vacancy", "length_Å": 2.82, "saddle_above_the_lowest_form_eV": 0.72}, {"between": "the plain vacancy and the plain vacancy", "length_Å": 2.95, "direction": "along a", "saddle_above_the_lowest_form_eV": 1.05}], "energy_above_the_lowest_form_eV": {"the split vacancy": 0.0, "the plain vacancy": 0.11}, "neighbours_of_the_moving_atom": {"at_the_limiting_saddle": "3 Sn at 2.59 to 2.65 Å and 5 Mn at 2.75 to 3.06 Å", "nearest_other_atom_there": "Mn at 3.51 Å", "nearest_Sn_there_had_they_not_moved": "2.33 to 2.51 Å", "nearest_Sn_when_it_is_on_its_lattice_site": "4 at 2.87 Å"}, "by_the_learned_potential_alone": {"barrier_in_all_three_directions_without_size_correction_eV": 1.08, "energies_along_the_limiting_hop_without_size_correction_eV": [0.0, 0.27, 0.84, 1.08, 0.84, 0.29, 0.0], "limiting_hop_bows_by_Å": 0.0}}, "structure": {"cell": {"a": 5.743, "c": 4.621}, "sites": [["Mn", "6h", 0.8381, 0.6762, 0.25], ["Sn", "2c", "1/3", "2/3", 0.25]], "relaxed_in": "r²SCAN", "starting_structure": "a measured one from the Crystallography Open Database"}, "ground_state": {"method": "r²SCAN", "program": "dft", "energy_above_hull_meV_per_atom": 17, "magnetic_order": "antiferromagnetic"}, "notes_on_the_results": {"notes": ["The potential's own values come from structures that the learned potential PET-OMat relaxed and DFT didn't. The potential was trained on PBE.", "As the potential relaxes it in this supercell, without DFT, the vacancy is lowest on a single site. It is 0.29 eV higher when split, with one Mn between two empty sites that lie 2.79 Å apart (that Mn has 7 Mn at 2.50 to 2.92 Å and 1 Sn at 2.82 Å).", "The barrier isn't corrected for the strain between the defect and its periodic copies, which is often worth 0.1 eV. The potential's correction, from a cell of 192 atoms (14.7 Å), wasn't applied, since the potential is too far from r²SCAN here.", "The supercell's net moment is 4.3 μB with the vacancy at rest, and 4.0 at the saddle, where the moving Mn has 3.9. Each was started from one pattern of spins, and other states of the spins or orbitals, which weren't searched, could shift the barrier. Hops that differ only in the spins of their two sites count as one, so another of them may be lower.", "On the potential's vacancy and saddle, r²SCAN found forces of 0.20 eV/Å (rms). Relaxing them in r²SCAN moved atoms by up to 0.33 Å. That took 2 steps for the vacancy and 2 steps for the saddle.", "The easiest path, which crosses the crystal along c, takes 0.72 eV, by a calculation that rests partly on structures which only the potential relaxed.", "For such a defect a potential can be much farther from DFT than for a simple ion in a salt. To the potential this lattice is stretched, with a mean tension of 4.8 GPa, which can shift its own values. PET-OMat takes no spins as input, and learned mostly from parallel ones.", "In the supercell the potential has 0.68 eV for the saddle that limits its own easiest path, and on the same structures, with no atom moved, a second potential, MACE-MPA-0, has 0.66 eV.", "The search follows a limited number of forms and hops, and can miss a lower path. Of 15 candidate hops, 12 were followed to a saddle, and 9 of those proved to be several hops in a row.", "The remaining notes are on the crystal's structure and ground state.", "The crystal lies 17 meV per atom above another structure of this formula, one built by analogy with a form of Ni₃Sn, in space group Pm-3m.", "A non-collinear magnetic order, of which none was calculated, is likely to be lower.", "In its magnetic order, a distortion strains the crystal by up to 0.4% and shifts atoms by up to 0.04 Å, which is averaged out in the structure that is given."]}, "run_times": {"this_property": ["The learned potential PET-OMat, relaxations and nudged elastic bands for a vacancy's hops (63 atoms, at least 12 paths, minima and saddles relaxed again with 191 atoms): 4.9 min on 16 vCPUs (AMD EPYC).", "The learned potential PET-OMat, finite-difference Hessian to precondition DFT's steps, 4 runs (63 atoms): 28 to 30 s each on 4 vCPUs, summing to 1.9 min.", "r²SCAN single point, 2 runs (63 atoms, 80 k-points, spin-polarised): 32 to 39 min each on 16 vCPUs (AMD EPYC).", "r²SCAN single point, 10 runs (63 atoms, 80 k-points, spin-polarised): 13 to 24 min each on 32 vCPUs, summing to 3.1 h.", "Together these used 120 vCPU-hours."]}}